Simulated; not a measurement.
{"formula": "MnBr2·2H2O", "space_group": "C2/m", "property": "altermagnetism and spin splitting", "method": {"name": "r²SCAN+U+rVV10 (U = 1.7 eV on Mn)", "program": "dft", "known_error": "Its classing of a given order agreed with a second analysis for all 137 antiferromagnets in our tests, so it is as sure as the calculated order and structure."}, "notes": ["These values belong to the calculated collinear order, which may well not be the real one, and another order would have others.", "In the calculated order, spins are opposed in half of the Mn–Mn pairs at 3.86 Å. The real crystal's pattern can be another.", "The remaining notes are on the crystal's structure and ground state.", "In our tests on oxides of divalent Mn or Ni, the gap in r²SCAN with a U was mostly too narrow, by up to 1.8 eV.", "r²SCAN+U+rVV10 can choose the wrong magnetic order, or give one to a crystal that really has none."], "values": {"is_altermagnet": false, "largest_spin_moment_within_a_sphere_μB": 4.2}, "structure": {"cell": {"a": 7.644, "b": 8.841, "c": 3.861, "beta": 97.43}, "sites": [["Mn", "2a", 0, 0, 0], ["O", "4g", 0, 0.2399, 0], ["H", "8j", 0.0784, 0.3053, 0.1524], ["Br", "4i", 0.2505, 0, 0.5514]], "relaxed_in": "r²SCAN+U+rVV10 (U = 1.7 eV on Mn)", "starting_structure": "a calculated one from the Materials Project"}, "ground_state": {"method": "r²SCAN+U+rVV10", "program": "dft", "energy_above_hull_meV_per_atom": 0, "magnetic_order": "antiferromagnetic"}, "notes_on_the_results": {"notes": ["It isn't an altermagnet, since a translation takes one spin's atoms to the other's, which makes the two spins' bands the same at every k-point. None of the orders that were searched is one."]}}